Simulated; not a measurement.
{"formula": "La2Y5Sc2", "space_group": "P-1", "property": "Bader charges", "method": {"name": "r²SCAN, with Bader's analysis of the density", "program": "our DFT code", "known_error": "In our tests on over 100 crystals, our DFT code's and VASP's mean charges of an element differed by 0.01 e in the median, and by about 0.3 e at most, in perchlorates, where our DFT code's match a calculation with all the electrons."}, "notes": ["Sites are numbered by element in the order of the structure's list, and are given only where an element's atoms differ by 0.05 e or more.", "A Bader charge is not an oxidation state: in a salt it's usually smaller, and in an alloy it also counts how the atoms share the space.", "Our own script averages the atoms' charges, and gives any maximum of the density on a bond between two like atoms of a non-metal or metalloid to those atoms."], "caution": "Some of these results are doubtful; see the notes after them.", "values": {"mean_charges_e": null}, "structure": {"cell": {"a": 6.192, "b": 6.193, "c": 8.057, "alpha": 82.3, "beta": 74.57, "gamma": 80.36}, "sites": [["La", "2i", 0.3269, 0.6675, 0.6583], ["Y", "1a", 0, 0, 0], ["Y", "2i", 0.2248, 0.4502, 0.1204], ["Y", "2i", 0.4413, 0.8933, 0.225], ["Sc", "2i", 0.1001, 0.2254, 0.5544]], "relaxed_in": "r²SCAN", "starting_structure": "a calculated one from the Alexandria database"}, "ground_state": {"method": "r²SCAN", "program": "our DFT code", "energy_above_hull_meV_per_atom": 87, "magnetic_order": "antiferromagnetic"}, "notes_on_the_results": {"notes": ["A run for this analysis departs from the ground state's: a moment differs by 0.89 μB. So one of the two isn't converged, or they are in different states. For that reason its figures, which follow, don't count as the crystal's values.", "Bader charges, in e, as each element's mean: La −0.17, Y +0.17 and Sc −0.25.", "Where an element's atoms differ, their charges by site are: Y1 +0.12, Y2 +0.18 and Y3 +0.18.", "The atoms' regions have mean volumes, in Å³, of: La 37.1, Y 31.3 and Sc 30.7.", "The remaining notes are on the crystal's structure and ground state.", "DFT often gives a metal weak moments that the real one lacks, so this one's may not be real."]}, "run_times": {"this_property": ["Our DFT code, r²SCAN single point with Bader charges (18 atoms, 160 k-points, spin-polarised): 48 min on 16 vCPUs (AMD EPYC)."]}}